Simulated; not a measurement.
{"formula": "C6H8Cl2N4O8", "space_group": "P2_1/c", "property": "band gap", "method": {"name": "HSE06, without phonons or spin–orbit coupling, but for the values that name the coupling", "program": "dft", "known_error": "In our tests on crystals of molecules or rare-gas atoms, HSE06's gap was 2 to 4.6 eV narrower than our G₀W₀'s and 3.8 narrower than one measured band gap, though 0.3 above one edge of absorption."}, "notes": ["Coordinates of k are in the reciprocal axes of the conventional cell."], "structure": {"cell": {"a": 4.94, "b": 13.778, "c": 8.863, "beta": 114.74}, "sites": [["C", "4e", 0.0605, 0.018, 0.4437], ["C", "4e", 0.1146, 0.1148, 0.4173], ["C", "4e", 0.1516, 0.5364, 0.84], ["H", "4e", 0.0787, 0.1814, 0.4702], ["H", "4e", 0.1507, 0.6135, 0.8185], ["H", "4e", 0.2841, 0.1736, 0.2516], ["H", "4e", 0.3085, 0.01, 0.1631], ["O", "4e", 0.2564, 0.7416, 0.4423], ["O", "4e", 0.2918, 0.5736, 0.5009], ["O", "4e", 0.3014, 0.1561, 0.015], ["O", "4e", 0.4262, 0.1854, 0.7887], ["N", "4e", 0.2323, 0.1157, 0.3068], ["N", "4e", 0.2561, 0.025, 0.2611], ["Cl", "4e", 0.4543, 0.6645, 0.5345]], "relaxed_in": "r²SCAN+rVV10", "starting_structure": "a measured one from the Crystallography Open Database"}, "values": {"band_gap_eV": 5.08, "gap_type": "indirect", "valence_top_at": "zone-boundary point k = (0.5, 0, −0.5)", "conduction_bottom_at": "Γ", "least_direct_gap_eV": 5.22, "least_direct_gap_at": "zone-boundary point k = (0.5, 0, 0)", "band_gap_with_spin_orbit_eV": 5.08}, "ground_state": {"method": "r²SCAN+rVV10", "program": "dft", "energy_above_hull_meV_per_atom": 771, "band_gap_eV": 4.2, "magnetic_order": "none"}, "notes_on_the_results": {"notes": ["Spin–orbit coupling doesn't change the gap in r²SCAN on this structure, and so is taken not to change HSE06's.", "The remaining notes are on the crystal's structure and ground state.", "Its volume ends 6% smaller than in the measured structure from which it began. The calculation leaves out thermal and zero-point expansion."]}, "run_times": {"this_property": ["HSE06 single point with band energies (56 atoms, 12 k-points, bands at 1 k-point): 4.6 min on 16 vCPUs (Intel Xeon).", "r²SCAN single point, 2 runs (56 atoms): 7 s (20 k-points) and 11 s (80 k-points) on 16 vCPUs (AMD EPYC).", "r²SCAN single point with band energies, 2 runs (56 atoms, 20 k-points): 11 s (bands at 20 k-points) and 31 s (bands at 41 k-points) on 16 vCPUs (AMD EPYC).", "r²SCAN+SOC single point with band energies (56 atoms, 20 k-points, with a search for the band edges): 50 min on 16 vCPUs (Intel Xeon).", "Together these used 15 vCPU-hours.", "Of these, the runs added for a study of the band edges with spin–orbit coupling used 14 vCPU-hours."]}}